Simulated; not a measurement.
{"formula": "Bi2MoSbO8", "space_group": "Cmmm", "property": "surface energy and band edges", "of": {"face": "(1 1 1)", "termination": "half a plane of O, with half a plane of Sb at 0.28 Å, half a plane of O at 0.56 Å and BiO at 1.27 Å beneath it as cut"}, "method": {"name": "r²SCAN+U (U = 2.7 eV on Mo) on a slab", "program": "dft"}, "notes": ["The cut isn't flat, but goes round some atoms.", "The cut breaks 7.1 Bi–O (2.36 to 2.39 Å), 4.7 Sb–O (2.01 to 2.03 Å) and 2.4 Mo–O (2.10 Å) bonds per nm², for the two new faces together.", "The slab is bare and stoichiometric. A learned potential (PET-OMat) chose its cut and starting positions, from which r²SCAN+U relaxed it, with its middle held.", "The values leave out spin–orbit coupling.", "The remaining notes are on the crystal's structure and ground state.", "The gap in r²SCAN+U may be too narrow, but a U on Mo or W can also open a gap in a crystal that is really a metal.", "r²SCAN+U can choose the wrong magnetic order, or give one to a crystal that really has none.", "A U can give moments to a compound with one d electron that really has none, as it does the metal SrVO₃, and VO₂, whose ions really pair."], "caution": "Some of these results are doubtful; see the notes after them.", "structure": {"cell": {"a": 7.128, "b": 7.236, "c": 6.557}, "sites": [["Bi", "4k", 0, 0, 0.2512], ["Mo", "2b", 0.5, 0, 0], ["Sb", "2c", 0.5, 0, 0.5], ["O", "4g", 0.2423, 0, 0], ["O", "4h", 0.2184, 0, 0.5], ["O", "8n", 0, 0.3266, 0.2569]], "relaxed_in": "r²SCAN+U (U = 2.7 eV on Mo)", "starting_structure": "a calculated one from the Alexandria database", "slab": {"atoms": 120, "thickness_A": 20.1, "surface_cell": {"a": 8.29, "b": 10.16, "gamma": 89.5}}}, "values": {"surface_energy_J_per_m2": null, "ionisation_energy_eV": null, "electron_affinity_eV": null}, "ground_state": {"method": "r²SCAN+U", "program": "dft", "energy_above_hull_meV_per_atom": 143, "magnetic_order": "antiferromagnetic"}, "notes_on_the_results": {"notes": ["More than 3.5 Å below the face, neighbouring atoms move 0.6 Å against each other as the slab relaxes, so it may no longer be a piece of this crystal. So its figures are unreliable, and none is given as a value.", "In the slab's middle, the orbitals that have a U started from the crystal's own filling. Near its faces they went on from a thinner slab's, which had started from that too. The free atoms were slightly shaken. Some or all of the outer Mo ions ended in another filling than the crystal's. The outer ions' other fillings weren't searched, and one may lie lower."], "on_the_method": {"known_error": "None applies, since it gives no value."}}, "run_times": {"this_property": ["The learned potential PET-OMat, first guess at the structure, which DFT may not use (24 atoms): 11 s on 4 vCPUs (Intel Xeon).", "The learned potential PET-OMat, screening and relaxations of candidate slabs, 4 runs: from 2.1 min (at most 96 atoms, 1 face) to 8.8 min (at most 96 atoms, 8 faces) on 16 vCPUs, summing to 19 min.", "r²SCAN+U relaxation in a fixed cell, 7 runs (spin-polarised): from 43 s (24 atoms, 36 k-points, 8 steps) to 12 min (120 atoms, 4 k-points, cell with vacuum, 14 steps) on 16 vCPUs, summing to 27 min.", "r²SCAN+U single point, 8 runs (spin-polarised): from 9 s (24 atoms, 60 k-points) to 5.6 min (120 atoms, 6 k-points, cell with vacuum) on 16 vCPUs, summing to 17 min.", "r²SCAN+U single point (24 atoms, 36 k-points, spin-polarised): 15 s on 4 vCPUs (AMD EPYC).", "r²SCAN+U single point (120 atoms, 42 k-points, spin-polarised, cell with vacuum): 22 min on 32 vCPUs (Intel Xeon).", "r²SCAN+U single point with band energies (120 atoms, 6 k-points, bands at 17 k-points, spin-polarised, cell with vacuum): 6.3 min on 16 vCPUs (AMD EPYC).", "r²SCAN+U single point with band energies (24 atoms, 3×3×3 k-mesh, bands at 1 k-point, spin-polarised): 30 s on 4 vCPUs (Intel Xeon).", "HSE06 single point with band energies, 2 runs (24 atoms, 3×3×3 k-mesh, bands at 4 k-points, spin-polarised): 33 to 41 s each on 16 vCPUs (AMD EPYC).", "PBEsol+U single point, 2 runs (24 atoms, 2×2×2 k-mesh, spin-polarised): 10 to 11 s each on 4 vCPUs (AMD EPYC).", "PBEsol+U search for the lowest filling of the orbitals (24 atoms, 2×2×2 k-mesh, spin-polarised, light settings): 10 s on 4 vCPUs (AMD EPYC).", "Together these used 30 vCPU-hours.", "These runs were for 4 cuts of its faces together."]}}